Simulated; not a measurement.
{"formula": "Zr6N", "space_group": "P-31m", "property": "plasma frequency and Fermi velocity", "method": {"name": "r²SCAN", "program": "The DFT code and BoltzTraP2 26.3.1", "known_error": "In our tests on 28 metals, its plasma frequencies missed the measured ones by 13% in the median and were mostly too high, most of all in the magnets Fe and FeSn, at 1.7 and 2.6 times the measured."}, "notes": ["BoltzTraP2 interpolated the bands from 416 irreducible k-points. The sums over the Fermi surface are at 300 K, without spin–orbit coupling. The plasma frequency is Drude's, unscreened. All electrons are taken to have one mean free path λ, which isn't calculated. Correlations that make electrons heavier are left out."], "values": {"plasma_frequency_eV": 2.46, "rms_fermi_velocity_1e5_m_per_s": 2.36, "resistivity_times_mean_free_path_1e-16_ohm_m2": 21.4, "lowest_plasma_frequency_eV": 2.34, "highest_plasma_frequency_eV": 2.69, "resistivity_times_mean_free_path_along_best_axis_1e-16_ohm_m2": 16.9, "resistivity_times_mean_free_path_along_worst_axis_1e-16_ohm_m2": 24.7}, "structure": {"cell": {"a": 5.686, "c": 5.177}, "sites": [["Zr", "6k", 0.3255, 0, 0.2494], ["N", "1a", 0, 0, 0]], "relaxed_in": "r²SCAN", "starting_structure": "a calculated one, made by putting other elements into a structure from the Materials Project or the Crystallography Open Database and relaxing it with the learned potential PET-OMat"}, "ground_state": {"method": "r²SCAN", "program": "dft", "energy_above_hull_meV_per_atom": 18, "magnetic_order": "none"}, "notes_on_the_results": {"notes": ["The plasma frequency is 2.34 eV in the ab plane and 2.69 along c, with a root mean square of 2.46. On their own k-mesh, these sums have 0.86 states per eV and atom at the Fermi level.", "The resistivity times λ is 24.7 × 10⁻¹⁶ Ω m² in the ab plane and 16.9 along c, with a harmonic mean of 21.4."]}, "run_times": {"this_property": ["r²SCAN single point with band energies (7 atoms, 392 k-points, bands at 70 k-points): 14 s on 4 vCPUs (AMD EPYC).", "r²SCAN single point with band energies, 4 runs (7 atoms, 392 k-points): from 7 s (bands at 205 k-points) to 10 s (bands at 320 k-points) on 16 vCPUs (AMD EPYC), summing to 37 s.", "BoltzTraP2, band interpolation and Boltzmann transport, 3 runs (7 atoms, 8 bands): from 4 s (70 irreducible k-points) to 5 s (416 irreducible k-points) on 4 vCPUs (AMD EPYC), summing to 14 s.", "Together these used 12 vCPU-minutes."]}}